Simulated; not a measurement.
{"title": "On AlN(0001), with three F for every four top Al atoms, one Al atom takes 1 Cl in exchange for the surface's halide", "sort": "ligand exchange", "process": "A model of a step in thermal atomic layer etching. Materials and reagents are varied systematically, so this pair needn't be a known or workable etch.", "surface": "AlN(0001), with three F for every four top Al atoms. The reacting atom is one of the top Al atoms, chosen for its bonds to F. It starts with 3 N and 3 F as neighbours, of which no F is terminal.", "notation": "Each energy is that of its equation's right side less the left, so it's negative where energy is released. What isn't in square brackets is a gas.", "series": [{"series": "On fluorides and fluorinated surfaces, a metal atom takes 1 Cl in exchange for the surface's halide", "what_changes": "the surface", "here": "AlN(0001), with three F for every four top Al atoms"}, {"series": "On AlN(0001), with three F for every four top Al atoms, one Al atom takes 1 of an anionic ligand in exchange for the surface's halide", "what_changes": "the ligand", "here": "Cl"}, {"series": "On AlN(0001), with three F for every four top Al atoms, one Al atom takes one Cl after another", "what_changes": "their number", "here": 1}], "method": {"slab": "The slab was cut from the bulk crystal, with 4 bilayers, and H on three in four of the back's N atoms, which fills its bands. The lowest 2 bilayers and those H are held. A search with a learned potential then led to a lower form of its top, which DFT confirmed and relaxed. For this record DFT relaxed all but the 76 held atoms of the slab's 152 (Al₆₄N₆₄H₁₂F₁₂), in a periodic cell of 12.42 by 12.42 Å at 120° (1.33 nm²) that is 30 Å high.", "dft": "Plane-wave PAW DFT in our DFT code, with a cutoff of 570 eV (around which the plane waves fade out), a 2×2 mesh of k-points shifted from Γ by 0.5 and 0.5 of a step, Gaussian smearing of 0.02 eV and a dipole correction. Each gas is one molecule in a box, at the same cutoff. Structures were converged on r²SCAN+rVV10's own forces, to 0.03 eV/Å unless a doubt says otherwise, by our optimiser, in which a learned potential only chooses the next point. Each energy is then a single point with a search for lower electronic states, magnetic ones included. The values in HSE06-D3(BJ), rev-vdW-DF2, RPBE and ωB97M-V are such single points on r²SCAN+rVV10's structures, and not those methods' own minima or saddles. RPBE has no dispersion term, so can put a state that dispersion binds, as it does a large adsorbed molecule, far too high.", "search": "Each changed surface was searched with the potential PET-MAD-S 1.6, learned from r²SCAN without spin, with D3(BJ) added, in 144 relaxations from random starts, short hot dynamics, ligands placed anew and hops of anions. Only forms in which every ligand is whole and bonded to the reacting atom, and no other metal atom has moved by over 1.6 Å, were counted. Molecules' shapes and spins were searched with the learned potential OrbMol-v2. DFT relaxed the lowest one or few of each, and its own lowest is given. A lower form may exist."}, "known_errors": ["This sort missed our check against the temperatures at which chlorosilanes and TiCl₄ begin to etch fluoride powders, which tests only an order. Over 17 cases, the energy of an atom's whole removal from one flat face in r²SCAN+rVV10 put 28 of 38 like pairs (74%) in the measured order, where the mark was 75% and chance gives 50%. Those cases rest on seven slabs, and no other ligand or sort of surface was tested.", "A search with twice the effort and another seed led DFT to a form of one of the changed surfaces over 0.1 eV lower in 11 of 46 repeated cases (by up to 1.33 eV). Those repeats were made without any deeper search. On halides, slabs with 1.5 to 2.1 times the atoms changed 12 cases' energies by 0.076 eV on average (2.1% of their mean size), and by at most 0.22. VASP, on the same structures and where it found the same total moments, changed 26 cases' energies by 0.035 eV on average (1.3% of their mean size), and by at most 0.18. A finer k-mesh changed 24 cases' energies by 0.007 eV on average (0.2% of their mean size), and by at most 0.08.", "With two or more ligands on the atom, one search alone can miss a far lower form. ", "Molecules and crystals passed our check of the changes between like cases, against measured or tabulated enthalpies, which include the vibrations that these energies lack. r²SCAN+rVV10's mean errors, with their shares of the enthalpies' mean size, were 0.17 eV (5%) for 19 sublimations of halides, 0.10 eV (9%) for 13 gaseous dimers and adducts, 0.31 eV (33%) for 9 gas reactions that each exchange two to four F for Cl (half of it from InF₃ alone) and 0.33 eV (35%) for 4 reactions that form gaseous acetylacetonates. In the first two groups its values mostly lie above the enthalpies. On r²SCAN+rVV10's structures the four shares were 4, 8, 50 and 52% in HSE06-D3(BJ); 11, 10, 39 and 46% in rev-vdW-DF2; 43, 42, 41 and 53% in RPBE; 4, 5, 35 and 24% in ωB97M-V.", "Energies are electronic ones, extrapolated to no smearing, with no zero-point, thermal or entropy terms and no spin–orbit coupling. They hold for this slab and coverage, and the slab's size wasn't varied for this case.", "These are differences between minima. No barrier was calculated, nor any decomposition of the ligands, and each gas is the one written molecule, though some would condense or form larger ones."], "doubts": ["Some of these results are doubtful; see the notes after them."], "values": [{"quantity": "energy to take up the last ligand from its acid", "definition": "[the starting surface] + HCl → [the surface with 1 Cl on its Al atom and 1 F fewer] + HF", "eV": {"r²SCAN+rVV10": -0.02, "HSE06-D3(BJ)": -0.22, "rev-vdW-DF2": -0.02, "RPBE": 0.12, "ωB97M-V": -0.07}, "agreement": "The 4 methods with dispersion agree on the sign, and span 0.20 eV."}, {"quantity": "energy to take up the last ligand from another reagent", "definition": "[the starting surface] + SiCl₄ → [the surface with 1 Cl on its Al atom and 1 F fewer] + SiFCl₃", "eV": {"r²SCAN+rVV10": -0.57, "HSE06-D3(BJ)": -0.65, "rev-vdW-DF2": -0.5, "RPBE": -0.34, "ωB97M-V": -0.59}, "agreement": "The 4 methods with dispersion agree on the sign, and span 0.15 eV, or 26% of r²SCAN+rVV10's value. RPBE, without dispersion, has the same sign as r²SCAN+rVV10."}], "notes": ["With 1 Cl, 5 of the surface's own F have gone to new sites, and that state's energy includes this, on which the methods can differ much."], "states": {"about": "All of these are r²SCAN+rVV10's, unless a key names another method. An atom's number is its place in the cell, and a bonded neighbour is any atom within about 1.3 times the sum of the covalent radii. A slab's gap and edges are those of the whole thin slab at its k-points, surface states and underside included, so they aren't the material's own. Those points omit Γ, so they can overstate even the slab's gap, and serve only to compare states. The dipole is the whole cell's, and is positive where its positive end is on top. Numbers differ from state to state. Positions are those of the reacting atom, its ligands and their bonded neighbours, or of the atoms around a vacancy, with the vacuum along +z.", "each": [{"state": "the starting surface", "formula": "Al₆₄N₆₄H₁₂F₁₂", "bonded_neighbours_Å": {"Al123": "N107 1.96, N109 1.96, N102 1.96, F149 2.02, F147 2.03, F141 2.03"}, "bonds_that_tie_it_to_the_surface_Å": {"Al123": [1.96, 1.96, 1.96, 2.02, 2.03, 2.03]}, "bader_charges_e": {"Al123": 2.57}, "gap_eV": {"r²SCAN+rVV10": 3.6, "HSE06-D3(BJ)": 4.09}, "band_edges_from_the_vacuum_eV": {"r²SCAN+rVV10": {"highest_filled": -8.65, "lowest_empty": -5.05}, "HSE06-D3(BJ)": {"highest_filled": -9.32, "lowest_empty": -5.23}}, "dipole_e_Å": -3.21, "positions_Å": "N102 6.21 7.08 14.36; N107 3.17 7.21 14.36; N109 4.58 4.52 14.36; Al123 4.66 6.27 15.23; F141 3.05 5.74 16.34; F147 5.00 7.93 16.34; F149 5.92 5.15 16.34"}, {"state": "the surface with 1 Cl on its Al atom and 1 F fewer", "formula": "Al₆₄N₆₄H₁₂ClF₁₁", "other_starts_relaxed_by_dft_lie_higher_by_eV": [0.0, 0.03, 0.1], "bonded_neighbours_Å": {"Al123": "N102 1.86, N109 1.87, N107 1.92, Cl152 2.36"}, "bonds_that_tie_it_to_the_surface_Å": {"Al123": [1.86, 1.87, 1.92]}, "ligands'_bonds_to_metal_atoms_Å": ["Cl: Cl152–Al118 2.60, Cl152–Al123 2.36, Cl152–Al125 2.64"], "rise_from_its_starting_place_Å": -0.21, "bader_charges_e": {"Al123": 2.49, "Cl152": -0.83}, "gap_eV": {"r²SCAN+rVV10": 3.63, "HSE06-D3(BJ)": 4.12}, "band_edges_from_the_vacuum_eV": {"r²SCAN+rVV10": {"highest_filled": -8.66, "lowest_empty": -5.04}, "HSE06-D3(BJ)": {"highest_filled": -9.33, "lowest_empty": -5.22}}, "dipole_e_Å": -3.2, "positions_Å": "N102 6.27 7.17 14.42; N107 3.21 7.14 14.50; N109 4.68 4.42 14.43; Al118 7.84 6.28 15.20; Al123 4.80 6.19 15.02; Al125 6.27 3.55 15.06; Cl152 6.04 5.45 16.88"}, {"state": "HCl", "formula": "HCl", "bonded_neighbours_Å": {"H1": "Cl2 1.28"}, "bader_charges_e": {"H1": 0.29, "Cl2": -0.29}}, {"state": "HF", "formula": "HF", "bonded_neighbours_Å": {"H1": "F2 0.92"}, "bader_charges_e": {"H1": 0.72, "F2": -0.72}}, {"state": "SiCl₄", "formula": "SiCl₄", "bonded_neighbours_Å": {"Si1": "Cl3 2.02, Cl2 2.02, Cl5 2.02, Cl4 2.02"}, "bader_charges_e": {"Si1": 3.03, "Cl5": -0.76}}, {"state": "SiFCl₃", "formula": "SiCl₃F", "bonded_neighbours_Å": {"Si1": "F2 1.57, Cl3 2.01, Cl4 2.01, Cl5 2.01"}, "bader_charges_e": {"Si1": 3.14, "F2": -0.86, "Cl5": -0.76}}]}, "notes_on_the_results": {"doubts": ["The slab is undoped, so the field of the crystal's spontaneous polarisation isn't screened by carriers. Its lowest empty level lies at its back, which narrows its gap and can take an adsorbate's electron."]}, "run_times": ["r²SCAN+rVV10 relaxation in our DFT code, with the learned potential PET-MAD choosing the steps, 5 runs (152 atoms): 72 to 286 s each on 16 vCPUs (AMD EPYC, Intel Xeon).", "r²SCAN+rVV10 single point in our DFT code, with a search for lower electronic states, 5 runs (152 atoms): 144 to 517 s each on 16 vCPUs (AMD EPYC, Intel Xeon).", "search for low forms with the learned potential PET-MAD and D3(BJ), 2 runs (152 atoms): 1,236 to 3,574 s each on 16 vCPUs (Intel Xeon).", "rev-vdW-DF2 single point in our DFT code, with a search for lower electronic states, 2 runs (152 atoms): 167 to 305 s each on 16 vCPUs (Intel Xeon).", "RPBE single point in our DFT code, with a search for lower electronic states, 2 runs (152 atoms): 114 to 283 s each on 16 vCPUs (AMD EPYC, Intel Xeon).", "HSE06-D3(BJ) single point in our DFT code, with a search for lower electronic states, 2 runs (152 atoms): 786 to 2,345 s each on 16 vCPUs (AMD EPYC, Intel Xeon).", "ωB97M-V single point in our DFT code, with a search for lower electronic states (152 atoms): 5,184 s on 16 vCPUs (Intel Xeon).", "a run of our DFT code that needed more memory (152 atoms): 1,151 s on 16 vCPUs (AMD EPYC).", "ωB97M-V single point in our DFT code, with a search for lower electronic states (152 atoms): 74 s on one H100.", "search for a molecule's low forms with the learned potential OrbMol-v2, 4 runs (2 to 5 atoms): 9 to 18 s each on 8 vCPUs (AMD EPYC).", "r²SCAN+rVV10 relaxation of a molecule in our DFT code, with the learned potential OrbMol-v2 choosing the steps, 4 runs (2 to 5 atoms): 12 to 17 s each on 16 vCPUs (AMD EPYC).", "r²SCAN+rVV10 single point of a molecule in our DFT code, with a search for lower electronic states, 4 runs (2 to 5 atoms): 31 to 37 s each on 8 vCPUs (AMD EPYC).", "rev-vdW-DF2 single point of a molecule in our DFT code, with a search for lower electronic states, 4 runs (2 to 5 atoms): 18 to 26 s each on 8 vCPUs (AMD EPYC).", "RPBE single point of a molecule in our DFT code, with a search for lower electronic states, 4 runs (2 to 5 atoms): 9 to 12 s each on 8 vCPUs (AMD EPYC).", "HSE06-D3(BJ) single point of a molecule in our DFT code, with a search for lower electronic states, 4 runs (2 to 5 atoms): 17 to 28 s each on 8 vCPUs (AMD EPYC).", "ωB97M-V single point of a molecule in our DFT code, with a search for lower electronic states, 4 runs (2 to 5 atoms): 60 to 99 s each on 8 vCPUs (AMD EPYC)."]}